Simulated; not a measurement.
{"formula": "LiGeSe2", "space_group": "P-1", "property": "point defect", "of": {"defect": "I on Se's site", "site": ["Se", "2i", 0.2605, 0.6643, 0.0712]}, "method": {"name": "HSE06 supercell at one k-point, with the atoms held where r²SCAN left them after a search in PBEsol, and corrected for its size", "program": "VASP 6.6.1, with our DFT code for the band gap and the permittivities, and pydefect 0.10.1 for the correction"}, "notes": ["Only the nearest neighbours are listed, so longer bonds may be left out.", "The remaining notes are on the crystal's structure and ground state.", "The gap in r²SCAN is typically 20 to 30% too narrow, by our tests."], "values": {"host_band_gap_eV": 2.06, "stable_charges": [1, -1], "further_charges_may_be_stable": true, "transition_levels": [{"charges": "+1/-1", "above_valence_band_eV": 1.57, "below_conduction_band_eV": 0.49}]}, "structure": {"cell": {"a": 6.873, "b": 8.739, "c": 10.722, "alpha": 74.21, "beta": 76.09, "gamma": 68.93}, "sites": [["Li", "1a", 0, 0, 0], ["Li", "1f", 0.5, 0, 0.5], ["Li", "2i", 0.0093, 0.3525, 0.6913], ["Li", "2i", 0.4697, 0.3136, 0.176], ["Ge", "2i", 0.0405, 0.0275, 0.2948], ["Ge", "2i", 0.0521, 0.742, 0.5962], ["Ge", "2i", 0.0674, 0.616, 0.947], ["Se", "2i", 0.231, 0.3289, 0.4197], ["Se", "2i", 0.2391, 0.1417, 0.0957], ["Se", "2i", 0.2438, 0.0181, 0.7482], ["Se", "2i", 0.2605, 0.6643, 0.0712], ["Se", "2i", 0.2735, 0.5305, 0.7441], ["Se", "2i", 0.2945, 0.7849, 0.3965]], "relaxed_in": "r²SCAN", "starting_structure": "a measured one from the Crystallography Open Database"}, "ground_state": {"method": "r²SCAN", "program": "our DFT code", "energy_above_hull_meV_per_atom": 0, "magnetic_order": "none"}, "notes_on_the_results": {"notes": ["Charges from +1 to −1 were calculated, in a supercell of 72 atoms whose images lie 11.8 Å apart. There, at one mean-value k-point, away from Γ, VASP relaxed 13 defect structures with PBEsol, and then, with r²SCAN, the best at each charge that the defect held. A relaxation stops, often at its first step in the second functional, once it is predicted to gain under 4 meV more in the first or 8 meV in the second, and that gain is counted. One that runs out of steps may have up to 50 meV left. The size correction (after Kumagai and Oba) uses a static permittivity of 11 to 22 by axis. Of three sites it is on the one that is lowest at a charge of +1, by 0.03 and 0.70 eV in PBEsol. Its other charges were started only there, and on another site its levels may differ. Of the six sites that Se has, only three were calculated.", "VASP then ran HSE06 on four of the defect's structures and on the perfect cell, with the atoms held. Those are the states that were stable in r²SCAN or might become so, and the hybrid hasn't tested any other charge. The valence-band top is the perfect cell's highest level, moved by r²SCAN's step from its k-point to the true top, and the gap of 2.1 eV is HSE06's by our DFT code.", "As the Fermi level rises through the gap, the defect's charge goes from +1 to −1. (+1/−1) lies 1.57 eV above the valence-band top and 0.49 eV below the conduction-band bottom. It takes more than one electron at once, but there the charge 0 lies 0.09 eV higher, so near that a negative U isn't shown.", "Counting from the valence-band top, the study from r²SCAN's energies, in the same gap, has (+1/0) at 1.42 eV; (0/−1) at 1.60 eV. That study's energy at a charge of 0 isn't plain r²SCAN's, whose self-interaction tends to spread a carrier. The trapped electron's energy is taken from its orbital, as calculated in the same structure without that carrier. Not all of that study's levels are settled.", "At a charge of +1, it has 1 Ge at 2.61 Å and 3 Li at 3.05 to 3.16 Å, where Se had 1 Ge at 2.30 Å and 3 Li at 2.77 to 2.85 Å. At a charge of −1, it has 4 Li at 3.01 to 3.32 Å, 1 Ge at 3.14 Å and 3 Se at 3.32 to 3.60 Å, where Se had 1 Ge at 2.30 Å and 4 Li at 2.77 to 2.91 Å, and lies 0.9 Å off the site.", "With self-interaction taken out, the study in r²SCAN traps an electron 0.65 eV from the conduction-band bottom, at a charge of 0. Methods can differ by half an eV or more on such a carrier, even on one structure."], "on_the_method": {"known_error": "Twenty donors' levels were 0.13 eV from measured ones on average, but the eight deeper than 0.1 eV were 0.3 off and the worst 1.2."}}, "run_times": {"this_property": ["Our DFT code, r²SCAN single point (24 atoms, 18 k-points): 18 s on 4 vCPUs (AMD EPYC).", "Our DFT code, HSE06 single point with band energies (24 atoms, 18 k-points, bands at 4 k-points): 3.5 min on 32 vCPUs (AMD EPYC).", "Our DFT code, r²SCAN single point with band energies (24 atoms, 48 k-points, bands at 4 k-points): 17 s on 16 vCPUs (AMD EPYC).", "Our DFT code, r²SCAN DFPT Γ-point phonons, permittivity and Born charges with their ground state (24 atoms, 30 k-points, further k-points of its own for the field's response): 5.2 min on 16 vCPUs (AMD EPYC).", "Our DFT code, r²SCAN DFPT Γ-point phonons with their ground state (24 atoms, 120 k-points): 8.8 min on 16 vCPUs (AMD EPYC).", "pydefect, finite-size charge corrections, 29 runs: 2 to 5 s each on 4 vCPUs (AMD EPYC), summing to 92 s.", "Its runs, timed or not, include those on the perfect crystal, and the semilocal search for the defect's structures."]}}